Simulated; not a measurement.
{"formula": "RbScSnCl6", "space_group": "P312", "property": "orbital make-up of the electronic states", "method": {"name": "r²SCAN+rVV10, with Löwdin's projections of the states", "program": "our DFT code", "known_error": "In our tests on 61 crystals, our DFT code and VASP agreed within 0.05 eV on a centre and 1 point on a share nine times in ten, but another choice of orbitals often changes a share by 10 to 60% of itself, and typically moves a centre by 0.1 eV, or by 0.3 for an early metal's d and 0.7 for a metal's p."}, "notes": ["Our DFT code projects the states on free atoms' orbitals, made orthogonal by Löwdin's method, and our own script averages over energy, so counts and shares are approximate.", "A shell's centre is the mean energy of the middle 80% of its filled states, over all its element's atoms, and its marks are the means around their 10% and 90% points. Its count includes its share of the bonds, so a formally empty shell has one too.", "Energies are from the valence-band top, and states are counted down to −17 eV. A shell may have gaps between its marks, so its centre is a mean and needn't be a level. Weight in a distant band can pull a mark far out, and the centre too.", "The shares of the highest filled and the lowest empty state are means over any states that are degenerate with them. Those within 0.3 eV can differ, since a flatter band nearby can outweigh that state.", "The rest of the states lies in shells that aren't named, such as most elements' outer s, or in no orbital, as between the atoms. Most metals' empty p shells aren't projected on, so their neighbours' counts and shares take in part of that weight.", "The d shell of Sc is wide enough to take in part of the neighbours' states, so its weight in the filled states can be too high.", "These states are calculated without spin–orbit coupling, which would split Rb 4p and Sn 5p.", "The remaining notes are on the crystal's structure and ground state.", "The gap of a halide in r²SCAN+rVV10 is typically 25 to 35% too narrow, by our tests."], "values": {"filled_shells": {"Rb 4p": {"electrons_per_atom": 6.0, "centre_eV": -9.52, "lower_mark_eV": -9.5, "upper_mark_eV": -9.5}, "Sc 3d": {"electrons_per_atom": 1.5, "centre_eV": null, "lower_mark_eV": null, "upper_mark_eV": -1.7}, "Sn 5s": {"electrons_per_atom": 2.0, "centre_eV": -4.25, "lower_mark_eV": -7.0, "upper_mark_eV": -0.1}, "Sn 5p": {"electrons_per_atom": 1.3, "centre_eV": null, "lower_mark_eV": null, "upper_mark_eV": -2.3}, "Cl 3p": {"electrons_per_atom": 5.5, "centre_eV": -2.51, "lower_mark_eV": -3.7, "upper_mark_eV": -1.5}}, "shares_within_0.3_eV_of_the_valence_band_top_percent": {"Cl 3p": 61, "Sn 5s": 33, "Sc 3d": 4, "the rest": 2}, "shares_within_0.3_eV_of_the_conduction_band_bottom_percent": {"Sc 3d": 86, "Cl 3p": 8, "Sn 5p": 3, "the rest": 3}, "shares_of_the_highest_filled_state_percent": {"Cl 3p": 62, "Sn 5s": 33, "Sc 3d": 4, "the rest": 1}, "shares_of_the_lowest_empty_state_percent": {"Sc 3d": 86, "Cl 3p": 6, "Sn 5p": 5, "the rest": 4}}, "structure": {"cell": {"a": 7.024, "c": 6.703}, "sites": [["Rb", "1a", 0, 0, 0], ["Sc", "1d", "1/3", "2/3", 0.5], ["Sn", "1f", "2/3", "1/3", 0.5], ["Cl", "6l", 0.0348, 0.3887, 0.2827]], "relaxed_in": "r²SCAN+rVV10", "starting_structure": "a calculated one from the Alexandria database"}, "ground_state": {"method": "r²SCAN+rVV10", "program": "our DFT code", "energy_above_hull_meV_per_atom": 44, "magnetic_order": "none"}, "notes_on_the_results": {"notes": ["Part of Sc 3d lies far down, among the s bands, which pull its lower mark down to −11.7 eV, and can pull its centre too, which comes out at −3.54 eV, so neither is given as a value.", "Part of Sn 5p lies far down, among the s bands, which pull its lower mark down to −14.7 eV, and can pull its centre too, which comes out at −5.05 eV, so neither is given as a value.", "The highest energy at which Rb 4p holds most of the states is −9.50 eV, and the next band begins 3.20 eV above that."]}, "run_times": {"this_property": ["Our DFT code, r²SCAN+rVV10 single point with density of states (9 atoms, 4×4×4 k-mesh, 9×9×9 k-mesh for the density of states): 45 s on 16 vCPUs (Intel Xeon)."]}}